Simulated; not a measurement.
{"formula": "Sr2HgI4", "space_group": "R-3m", "property": "spin–orbit splittings at the band edges", "method": {"name": "r²SCAN with spin–orbit coupling", "program": "dft", "known_error": "In our tests on 11 semiconductors with no atom heavier than tellurium, r²SCAN's split-off energies were typically 5% under the measured ones (in Carrier and Wei, arXiv:cond-mat/0403409), while its gaps are usually too narrow, and its spin splittings have had only one test against measurement (Sakano et al., arXiv:1205.3005)."}, "notes": ["The bands, and so the gap, were made self-consistent with spin–orbit coupling, with no atom moved.", "The crystal has an inversion, which with time reversal keeps every level twofold, so no band's spins are split.", "Coordinates of k are in the reciprocal axes of the conventional cell.", "The remaining notes are on the crystal's structure and ground state.", "The gap of a halide in r²SCAN+rVV10 is typically 25 to 35% too narrow, by our tests.", "With spin–orbit coupling a gap in r²SCAN+rVV10 is usually too narrow, so it needn't be nearer the real one than the gap without."], "structure": {"cell": {"a": 4.718, "c": 49.062}, "sites": [["Sr", "6c", 0, 0, 0.4286], ["Hg", "3a", 0, 0, 0], ["I", "6c", 0, 0, 0.1324], ["I", "6c", 0, 0, 0.2752]], "relaxed_in": "r²SCAN+rVV10", "starting_structure": "a calculated one from the Alexandria database"}, "values": {"r²SCAN_gap_without_the_coupling_eV": 3.66, "r²SCAN_gap_with_the_coupling_eV": 3.56, "valence_top_at": "zone-boundary point k = (0, 0, 1.5)", "conduction_bottom_at": "zone-boundary point k = (0, 0.5, 1)", "valence_spin_splitting_meV": 0, "valence_spin_splitting_coefficient_α_eV_Å": 0, "conduction_spin_splitting_meV": 0, "conduction_spin_splitting_coefficient_α_eV_Å": 0}, "ground_state": {"method": "r²SCAN+rVV10", "program": "dft", "energy_above_hull_meV_per_atom": 76, "magnetic_order": "none"}, "notes_on_the_results": {"notes": ["Without the coupling, neither edge is a threefold level that lies clear of the other bands, so no split-off energy is given."]}, "run_times": {"this_property": ["r²SCAN single point, 2 runs (7 atoms): 12 s (128 k-points) and 13 s (49 k-points) on 4 vCPUs (Intel Xeon).", "r²SCAN single point with band energies, 2 runs (7 atoms, 49 k-points): 17 s (bands at 30 k-points) and 18 s (bands at 35 k-points) on 4 vCPUs (Intel Xeon).", "r²SCAN+SOC single point with band energies (7 atoms, 49 k-points, with a search for the band edges over many further k-points): 26 s on 16 vCPUs (Intel Xeon).", "Together these used 11 vCPU-minutes."]}}